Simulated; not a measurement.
{"formula": "NiSO4·H2O", "space_group": "C2/c", "property": "the elastic constants, and the bulk, shear and Young's moduli, in a hybrid", "method": {"name": "small strains in a hybrid, starting from the crystal as relaxed in PBE0", "program": "dft", "run_in": "PBE0", "as_run": ["The DFT code strained the relaxed crystal in PBE0. Its stresses aren't corrected for its coarse k-mesh, since we make no such correction for a magnetic insulator."], "by_quantity": ["bulk modulus: PBE0, Hill's mean"], "in_general": "The crystal is strained slightly along each independent direction, in the hybrid that relaxed it and its own magnetic order. Each cell's atoms are relaxed on a coarse k-mesh, and r²SCAN's change of stress on a fine one corrects for that, except in a magnetic or correlated insulator, or where a strain nearly closes r²SCAN's gap. The moduli are Hill's means at 0 K. The DFT code relaxes the crystal and each strained cell's atoms, and gives the stresses. Our own scripts combine them and fit the constants."}, "notes": ["The DFT code strained the relaxed crystal in PBE0. Its stresses aren't corrected for its coarse k-mesh, since we make no such correction for a magnetic insulator."], "structure": {"cell": {"a": 6.744, "b": 7.749, "c": 7.451, "beta": 116.21}, "sites": [["Ni", "4c", 0.25, 0.25, 0], ["H", "8f", 0.088, 0.0477, 0.705], ["S", "4e", 0, 0.4136, 0.25], ["O", "4e", 0, 0.8777, 0.25], ["O", "8f", 0.0201, 0.3059, 0.0979], ["O", "8f", 0.1995, 0.4754, 0.8427]], "relaxed_in": "PBE0", "starting_structure": "a measured one from the Crystallography Open Database"}, "values": {"bulk_modulus_in_GPa": 64, "shear_modulus_in_GPa": 36, "Young's_modulus_in_GPa": 90}, "notes_on_the_results": {"notes": ["Elastic constants in GPa (atoms relaxed under strains of about 1%, x along a and y in the plane of a and b): C₁₁ = 157, C₁₂ = 67.5, C₁₃ = 35.7, C₂₂ = 97.0, C₂₃ = 32.7, C₃₃ = 93.6, C₄₄ = 35.4, C₅₅ = 45.2, C₆₆ = 35.6, C₁₅ = −27.6, C₂₅ = −9.6, C₃₅ = −9.5, C₄₆ = 2.5.", "A polycrystal, by Hill's mean: bulk modulus 64.1 GPa, shear modulus 35.7 GPa, Young's modulus 90.4 GPa, Poisson's ratio 0.26."]}, "run_times": {"this_calculation": ["PBE0 relaxation in a fixed cell for the elastic constants, 9 runs (36 atoms, 8 k-points, spin-polarised): from 39 s (4 steps) to 1.8 min (7 steps) on 16 vCPUs, summing to 11 min."]}}